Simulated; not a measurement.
{"formula": "BaTa2F12", "space_group": "P1", "property": "refractive index and optical absorption", "method": {"name": "r²SCAN by independent particles, moved to HSE06's gap, without excitons, local fields, phonons or spin–orbit coupling", "program": "dft", "known_error": "In our tests on 54 crystals with direct gaps over 1.2 eV, it missed the refractive index measured below the gap by 3% on average, while Abbe numbers were about a quarter too high, and absorption near the edge was often only half the measured."}, "notes": ["The onsets share the error of HSE06's gap. We have no test on such crystals, and in our tests on other compounds of early transition metals HSE06 was usually wider than the measured gap, mostly an edge of absorption, by 0.4 to 1.0 eV.", "The remaining notes are on the crystal's structure and ground state.", "The gap of a halide in r²SCAN is typically 25 to 35% too narrow, by our tests.", "With spin–orbit coupling a gap in r²SCAN is usually too narrow, so it needn't be nearer the real one than the gap without."], "caution": "Some of these results are doubtful; see the notes after them.", "structure": {"cell": {"a": 5.709, "b": 5.693, "c": 8.737, "alpha": 79, "beta": 85.67, "gamma": 62.99}, "sites": [["Ba", "1a", 0, 0, 0], ["Ta", "1a", 0.36, 0.2672, 0.2193], ["Ta", "1a", 0.3335, 0.4611, 0.6353], ["F", "1a", 0.0033, 0.7026, 0.552], ["F", "1a", 0.1276, 0.1259, 0.3004], ["F", "1a", 0.2295, 0.622, 0.2594], ["F", "1a", 0.1741, 0.2533, 0.7581], ["F", "1a", 0.4461, 1.0127, 0.0739], ["F", "1a", 0.2744, 0.6879, 0.7814], ["F", "1a", 0.3807, 0.239, 0.4725], ["F", "1a", 0.5485, 0.4077, 0.0588], ["F", "1a", 0.5295, 0.6024, 0.5055], ["F", "1a", 0.7087, 0.0223, 0.2817], ["F", "1a", 0.651, 0.1984, 0.7484], ["F", "1a", 1.0733, 0.4689, 0.0595]], "relaxed_in": "r²SCAN", "starting_structure": "a calculated one from the Open Quantum Materials Database"}, "values": {"refractive_index_at_long_wavelengths": 1.49, "electronic_permittivity": 2.21, "refractive_index_at_589_nm": 1.5, "refractive_index_at_589_nm_by_polarisation": {"at 19° from c": 1.48, "at 31° from b": 1.5, "nearly perpendicular to the bc plane": 1.51}, "birefringence_at_long_wavelengths": 0.032, "birefringence_at_589_nm": 0.034, "abbe_number": 71, "onset_of_direct_absorption_at_1_per_μm_eV": 8.04, "onset_above_band_gap_eV": 0.08, "onset_of_direct_absorption_at_10_per_μm_eV": 8.49, "direct_absorption_at_589_nm_per_μm": 0, "efficiency_of_an_ideal_solar_cell_0.5_μm_thick_by_direct_absorption_percent": 0.0}, "ground_state": {"method": "r²SCAN", "program": "dft", "energy_above_hull_meV_per_atom": 25, "magnetic_order": "none"}, "notes_on_the_results": {"notes": ["Every transition is moved up by 1.54 eV, which makes the least direct gap 7.96 eV, as in HSE06. That is also its band gap.", "The transition across r²SCAN's least direct gap, at Γ, is weak: its Kane energy 2|p|²/m is 0.02 eV, as a mean over polarisations. The first transition at that point whose mean Kane energy is 1 eV or more lies 1.30 eV higher.", "Some polarisation reaches 1 per μm at 7.99 eV, and at 8.09 eV all of them do, a spread of 0.10 eV. The first polarisation lies at 49° from a and the last at 46° from b, 79° apart.", "Up to 15 eV, the mean ε₂, smoothed by 0.1 eV, has peaks of 3.4 at 9.4 eV, 1.5 at 11.6 eV and 2.7 at 13.2 eV.", "Spin–orbit coupling, which is left out, narrows the least direct gap by 0.10 eV, and may move the onsets by as much.", "The remaining notes are on the crystal's structure and ground state.", "The crystal's relaxation moved far from the starting structure."]}, "run_times": {"this_property": ["HSE06 single point with band energies (15 atoms, 24 k-points, bands at 4 k-points): 21 s on 16 vCPUs (AMD EPYC).", "r²SCAN single point with independent-particle optics (15 atoms, 75 k-points, 130 bands, k·p interpolation between the k-points): 1.9 min on 4 vCPUs (AMD EPYC).", "r²SCAN single point with independent-particle optics (15 atoms, 75 k-points, 1 k-point for the optics, 50 empty bands): 49 s on 4 vCPUs (AMD EPYC).", "Together these used 16 vCPU-minutes."]}}